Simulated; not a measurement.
{"formula": "Ag2B2SeS3", "space_group": "C2", "property": "point defect", "of": {"defect": "interstitial H"}, "method": {"name": "HSE06 supercell at one k-point, with the atoms held where r²SCAN left them after a search in PBEsol, and corrected for its size", "program": "VASP 6.6.1, with our DFT code for the band gap and the permittivities, and pydefect 0.10.1 for the correction", "known_error": "Hydrogen's levels were 0.09 eV from measured ones on average in eight semiconductors."}, "notes": ["Charges from +1 to −1 were calculated, in a supercell of 48 atoms whose images lie 9.8 Å apart. There, at one mean-value k-point, away from Γ, VASP relaxed 14 defect structures with PBEsol, and then, with r²SCAN, the best at each charge that the defect held. A relaxation stops, often at its first step in the second functional, once it is predicted to gain under 4 meV more in the first or 8 meV in the second, and that gain is counted. One that runs out of steps may have up to 50 meV left. The size correction (after Kumagai and Oba) uses a static permittivity of 9.3 to 10.5 by axis.", "Only its likeliest places were calculated, so a lower one may have been missed. Only the nearest neighbours are listed, so longer bonds may be left out.", "The remaining notes are on the crystal's structure and ground state.", "r²SCAN puts Cu's and Ag's filled d levels too high, so such a compound's gap is typically 0.6 to 1.1 eV too narrow, and can close."], "caution": "Some of these results are doubtful; see the notes after them.", "values": {"host_band_gap_eV": 2.75, "stable_charges": [1, -1], "transition_levels": [{"charges": "+1/-1", "above_valence_band_eV": 1.08, "below_conduction_band_eV": 1.66}]}, "structure": {"cell": {"a": 10.075, "b": 5.472, "c": 5.699, "beta": 121.21}, "sites": [["Ag", "4c", 0.1391, 0, 0.8991], ["B", "4c", 0.1289, 0.463, 0.3893], ["Se", "2a", 0, 0.6348, 0], ["S", "2b", 0, 0.296, 0.5], ["S", "4c", 0.2593, 0.2235, 0.3529]], "relaxed_in": "r²SCAN", "starting_structure": "a guess, made by putting other elements into a known structure and scaling its cell"}, "ground_state": {"method": "r²SCAN", "program": "our DFT code", "energy_above_hull_meV_per_atom": 83, "magnetic_order": "none"}, "notes_on_the_results": {"notes": ["VASP then ran HSE06 on three of the defect's structures and on the perfect cell, with the atoms held. Those are the states that were stable in r²SCAN or might become so, and the hybrid hasn't tested any other charge. The valence-band top is the perfect cell's highest level, moved by r²SCAN's step from its k-point to the true top, and the gap of 2.7 eV is HSE06's by our DFT code.", "As the Fermi level rises through the gap, the defect's charge goes from +1 to −1. (+1/−1) lies 1.08 eV above the valence-band top and 1.66 eV below the conduction-band bottom. It takes more than one electron at once (negative U), and there the charge 0 lies 0.57 eV higher.", "Counting from the valence-band top, the study from r²SCAN's energies, in the same gap, has (+1/−1) at 1.01 eV.", "At a charge of +1, it has 1 S at 1.35 Å. At a charge of −1, it has 1 B at 1.19 Å, and one B atom has moved 1.2 Å towards it.", "At a charge of 0 and −1 at least one starting structure didn't settle, or rearranged the whole cell, and is left out.", "HSE06 often makes so wide a gap too narrow, by a few tenths of an eV or, in the widest, by over 2 eV, so levels may lie further from one edge or both than is given, and one just inside the true gap may be missed."]}, "run_times": {"this_property": ["Our DFT code, r²SCAN single point (8 atoms, 72 k-points): 8 s on 4 vCPUs (Intel Xeon).", "Our DFT code, HSE06 single point with band energies (8 atoms, 75 k-points, bands at 6 k-points): 50 s on 16 vCPUs (Intel Xeon).", "Our DFT code, r²SCAN single point with band energies (8 atoms, 135 k-points, bands at 4 k-points): 12 s on 4 vCPUs (Intel Xeon).", "Our DFT code, r²SCAN DFPT Γ-point phonons, permittivity and Born charges with their ground state (8 atoms, 120 k-points, further k-points of its own for the field's response): 37 s on 16 vCPUs (AMD EPYC).", "pydefect, finite-size charge corrections, 16 runs: 2 s each on 4 vCPUs, summing to 32 s.", "Its runs, timed or not, include those on the perfect crystal, and the semilocal search for the defect's structures."]}}